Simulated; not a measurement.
{"formula": "La2Cu2O5", "space_group": "Pbam", "property": "phonon spectrum", "method": {"name": "harmonic phonons by finite displacements in r²SCAN", "program": "Our DFT code for the forces and phonopy 4.13 for the interpolation, with our own scripts for the force constants and sums", "known_error": "In our tests of r²SCAN, 11 of 136 crystals with a measured structure had an imaginary mode, and in 7 crystals whose lowest mode was at 20i to 73i cm⁻¹, VASP's lay within 9 cm⁻¹ of it."}, "notes": ["The force constants are from frozen waves at 12 distinct wavevectors, on a superlattice that is at least 10 Å across.", "The LO–TO splitting is from Born charges and ε∞ found by perturbation theory in our DFT code with PBEsol+U, on the crystal as relaxed in PBEsol+U, with a U of 7 eV on Cu, so the longitudinal modes and the highest frequency are less sure than the rest.", "The optical frequencies at Γ are without the shift of the longitudinal modes.", "The zone's boundary is listed only where a wave doubles the cell.", "The dispersion's lines are in the reciprocal axes of the conventional cell, and run from Γ up to the wave that doubles the primitive cell. A point with * is interpolated, which is least sure for the lowest branches, and can make a real mode imaginary. At ζ = 0 the longitudinal modes have their shift for that direction.", "A negative frequency is an imaginary one.", "Wavevectors q are in the reciprocal axes of the conventional cell.", "The remaining notes are on the crystal's structure and ground state.", "r²SCAN can choose the wrong magnetic order, or give one to a crystal that really has none."], "caution": "Some of these results are doubtful; see the notes after them.", "values": {"has_imaginary_modes": true, "most_imaginary_frequency_cm-1": -34, "most_imaginary_at": "q = (0, 0, 1/2)", "highest_frequency_cm-1": 632, "optical_frequencies_at_gamma_cm-1": [54, 64, 70, 81, 96, 109, 116, 128, 134, 136, 140, 148, 151, 152, 153, 164, 166, 170, 184, 194, 194, 207, 211, 225, 242, 258, 292, 296, 299, 310, 312, 318, 324, 325, 325, 334, 334, 335, 383, 389, 416, 468, 492, 535, 569, 574, 575, 580, 584, 588, 591], "highest_longitudinal_frequency_at_gamma_cm-1": 632, "frequencies_at_zone_boundary_cm-1": {"q = (0, 0, 1/2)": [-34, 56, 66, 79, 93, 105, 110, 110, 119, 133, 142, 145, 145, 149, 152, 153, 154, 168, 177, 183, 200, 217, 221, 221, 226, 228, 235, 235, 246, 248, 269, 277, 290, 293, 295, 297, 299, 302, 372, 373, 379, 419, 425, 434, 468, 468, 476, 483, 499, 528, 553, 588, 594, 595], "q = (0, 1/2, 1/2)": [6, 6, 84, 84, 91, 91, 118, 118, 128, 128, 142, 142, 149, 149, 149, 149, 171, 171, 175, 175, 207, 207, 208, 208, 228, 228, 238, 238, 256, 256, 280, 280, 283, 283, 294, 294, 302, 302, 371, 371, 406, 406, 422, 422, 473, 473, 478, 478, 508, 508, 574, 574, 595, 595], "q = (0, 1/2, 0)": [37, 37, 49, 49, 75, 75, 80, 80, 98, 98, 129, 129, 142, 142, 152, 152, 160, 160, 176, 176, 178, 178, 198, 198, 205, 205, 244, 244, 285, 285, 299, 299, 320, 320, 320, 320, 331, 331, 335, 335, 379, 379, 408, 408, 477, 477, 555, 555, 582, 582, 584, 584, 590, 590], "q = (1/2, 0, 1/2)": [39, 39, 67, 67, 114, 114, 116, 116, 131, 131, 136, 136, 157, 157, 160, 160, 163, 163, 172, 172, 196, 196, 224, 224, 234, 234, 257, 257, 262, 262, 275, 275, 280, 280, 297, 297, 302, 302, 350, 350, 424, 424, 428, 428, 466, 466, 483, 483, 531, 531, 561, 561, 591, 591], "q = (1/2, 1/2, 1/2)": [49, 49, 56, 56, 113, 113, 119, 119, 122, 122, 136, 136, 160, 160, 163, 163, 167, 167, 191, 191, 195, 195, 209, 209, 236, 236, 248, 248, 267, 267, 277, 277, 282, 282, 298, 298, 301, 301, 347, 347, 423, 423, 432, 432, 467, 467, 481, 481, 528, 528, 564, 564, 590, 590], "q = (1/2, 1/2, 0)": [61, 61, 77, 77, 80, 80, 84, 84, 110, 110, 129, 129, 145, 145, 147, 147, 162, 162, 172, 172, 175, 175, 205, 205, 210, 210, 244, 244, 275, 275, 294, 294, 309, 309, 326, 326, 330, 330, 353, 353, 386, 386, 406, 406, 514, 514, 555, 555, 570, 570, 585, 585, 588, 588], "q = (1/2, 0, 0)": [71, 71, 74, 74, 86, 86, 87, 87, 92, 92, 137, 137, 144, 144, 145, 145, 158, 158, 172, 172, 181, 181, 201, 201, 210, 210, 242, 242, 276, 276, 294, 294, 305, 305, 326, 326, 330, 330, 353, 353, 384, 384, 410, 410, 521, 521, 542, 542, 576, 576, 585, 585, 588, 588]}, "dispersion_cm-1": {"(ζ, 0, 0)": {"ζ = 0": [0, 0, 0, 54, 64, 70, 81, 96, 109, 127, 134, 136, 140, 145, 148, 151, 152, 153, 166, 170, 170, 184, 194, 207, 208, 211, 225, 242, 273, 292, 299, 310, 312, 318, 324, 325, 325, 334, 334, 335, 359, 383, 416, 423, 483, 492, 535, 569, 574, 580, 584, 588, 591, 609], "ζ = 1/4*": [47, 50, 63, 67, 68, 76, 81, 85, 99, 110, 134, 141, 143, 145, 148, 151, 154, 156, 167, 172, 179, 183, 186, 198, 217, 219, 232, 239, 266, 293, 296, 302, 307, 313, 320, 327, 328, 333, 346, 347, 372, 381, 413, 413, 495, 514, 535, 562, 570, 582, 584, 588, 590, 597], "ζ = 1/2": [71, 71, 74, 74, 86, 86, 87, 87, 92, 92, 137, 137, 144, 144, 145, 145, 158, 158, 172, 172, 181, 181, 201, 201, 210, 210, 242, 242, 276, 276, 294, 294, 305, 305, 326, 326, 330, 330, 353, 353, 384, 384, 410, 410, 521, 521, 542, 542, 576, 576, 585, 585, 588, 588]}, "(0, ζ, 0)": {"ζ = 0": [0, 0, 0, 54, 64, 70, 81, 97, 109, 116, 128, 134, 140, 148, 151, 152, 153, 164, 166, 170, 177, 184, 194, 194, 207, 211, 225, 258, 287, 292, 296, 299, 310, 318, 324, 325, 325, 334, 334, 335, 375, 389, 415, 416, 468, 492, 538, 574, 575, 580, 584, 588, 590, 591], "ζ = 1/4*": [20, 26, 41, 50, 62, 71, 79, 95, 104, 112, 122, 136, 140, 142, 152, 153, 156, 162, 170, 174, 178, 182, 195, 196, 206, 209, 231, 255, 286, 289, 295, 301, 313, 318, 322, 323, 328, 333, 335, 335, 376, 386, 411, 412, 470, 487, 544, 566, 580, 581, 583, 588, 589, 591], "ζ = 1/2": [37, 37, 49, 49, 75, 75, 80, 80, 98, 98, 129, 129, 142, 142, 152, 152, 160, 160, 176, 176, 178, 178, 198, 198, 205, 205, 244, 244, 285, 285, 299, 299, 320, 320, 320, 320, 331, 331, 335, 335, 379, 379, 408, 408, 477, 477, 555, 555, 582, 582, 584, 584, 590, 590]}, "(0, 0, ζ)": {"ζ = 0": [0, 0, 0, 54, 64, 70, 81, 96, 109, 116, 128, 134, 136, 140, 148, 151, 153, 164, 166, 170, 184, 187, 194, 194, 207, 211, 225, 242, 258, 292, 296, 299, 310, 312, 318, 324, 325, 329, 334, 334, 383, 389, 416, 419, 468, 492, 535, 569, 574, 575, 580, 584, 588, 632], "ζ = 1/4": [55, 59, 64, 95, 98, 103, 110, 113, 114, 123, 133, 134, 136, 142, 149, 149, 155, 159, 171, 178, 191, 200, 221, 221, 223, 227, 231, 242, 246, 255, 257, 272, 282, 283, 283, 287, 312, 333, 359, 369, 375, 422, 429, 445, 455, 464, 491, 513, 529, 560, 578, 601, 603, 606], "ζ = 1/2": [-34, 56, 66, 79, 93, 105, 110, 110, 119, 133, 142, 145, 145, 149, 152, 153, 154, 168, 177, 183, 200, 217, 221, 221, 226, 228, 235, 235, 246, 248, 269, 277, 290, 293, 295, 297, 299, 302, 372, 373, 379, 419, 425, 434, 468, 468, 476, 483, 499, 528, 553, 588, 594, 595]}}, "density_of_states": {"bin_width_cm-1": 40, "percent_of_modes": [1, 7, 9, 14, 11, 9, 9, 9, 5, 2, 5, 4, 4, 4, 6, 2], "percent_imaginary": 0.1}, "mean_frequency_cm-1": null, "zero_point_energy_meV_per_atom": null, "vibrational_entropy_J_per_K_mol_atoms": null, "isochoric_heat_capacity_J_per_K_mol_atoms": null}, "structure": {"cell": {"a": 5.473, "b": 10.503, "c": 3.883}, "sites": [["La", "4g", 0.193, 0.1382, 0], ["Cu", "4h", 0.2056, 0.3945, 0.5], ["O", "2b", 0, 0, 0.5], ["O", "4g", 0.2139, 0.3964, 0], ["O", "4h", 0.0766, 0.7113, 0.5]], "relaxed_in": "r²SCAN", "starting_structure": "a measured one from the Crystallography Open Database"}, "ground_state": {"method": "r²SCAN", "program": "our DFT code", "energy_above_hull_meV_per_atom": 13, "magnetic_order": "antiferromagnetic"}, "notes_on_the_results": {"notes": ["There are imaginary modes at 1 of the 12 wavevectors that were calculated. The lowest calculated mode is 34i cm⁻¹ at q = (0, 0, 1/2). It has 65% of its kinetic energy on O and 35% on La. O moves furthest. So the crystal would distort at 0 K, unless zero-point motion prevents it. Heat can make such a structure stable, which harmonic phonons can't show.", "The sums over the modes don't count as values, since they need every mode to be real. With every imaginary mode taken as a real one of the same size, the sums over the zone give a mean frequency of 275 cm⁻¹, a zero-point energy of 51.1 meV per atom, and at 298 K an entropy of 24.9 and a heat capacity of 21.0 J/(K·mol of atoms).", "The forces are those of its calculated antiferromagnetic order at 0 K.", "The remaining notes are on the crystal's structure and ground state.", "Without a U, the gap in r²SCAN of a compound with moments on an open d shell can be several times too narrow."]}, "run_times": {"this_property": ["Our DFT code, r²SCAN single point, 79 runs (spin-polarised): from 44 s (36 atoms, 128 k-points) to 5.0 min (72 atoms, 64 k-points) on 16 vCPUs, summing to 3.7 h.", "Our DFT code, r²SCAN single point, 28 runs (72 atoms, 64 k-points, spin-polarised): 4.6 to 7.1 min each on 16 vCPUs (AMD EPYC), summing to 2.6 h.", "Our DFT code, PBEsol+U single point, 2 runs (36 atoms, 24 k-points, spin-polarised): 20 to 26 s each on 4 vCPUs (AMD EPYC).", "Our DFT code, PBEsol+U single point (36 atoms, 90 k-points, spin-polarised): 21 s on 16 vCPUs (AMD EPYC).", "Our DFT code, PBEsol+U search for the lowest filling of the orbitals (36 atoms, 8 k-points, spin-polarised, light settings): 17 s on 4 vCPUs (AMD EPYC).", "Our DFT code, PBEsol+U relaxation (36 atoms, 24 k-points, spin-polarised, 7 steps): 25 s on 16 vCPUs (AMD EPYC).", "Our DFT code, PBEsol+U single point with band energies, 3 runs (36 atoms, 90 k-points, spin-polarised): from 27 s (bands at 7 k-points) to 45 s (bands at 58 k-points) on 16 vCPUs (AMD EPYC), summing to 1.9 min.", "Our DFT code, PBEsol+U DFPT permittivity and Born charges with their ground state (36 atoms, 48 k-points, 192-point k-mesh for the field's response in a reduced basis, spin-polarised): 10 min on 32 vCPUs (AMD EPYC).", "phonopy, phonon spectrum and thermal properties from given force constants (18 atoms): 9 s on 4 vCPUs (Intel Xeon).", "phonopy, phonon density of states from given force constants (18 atoms): 3 s on 4 vCPUs (Intel Xeon).", "phonopy, phonon dispersion from given force constants (18 atoms): 2 s on 4 vCPUs (Intel Xeon).", "Together these used 106 vCPU-hours."]}}